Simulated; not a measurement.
{"formula": "LiSrAlF6", "space_group": "P-31c", "property": "lattice thermal conductivity", "of": {"temperature_K": 600}, "method": {"name": "the phonons' Boltzmann equation with three-phonon, four-phonon and isotope scattering, and wave-like tunnelling between branches, on forces from r²SCAN", "program": "The DFT code, phono3py 4.13 and FourPhonon 1.3, with our own scripts for the force constants", "known_error": "In our tests near 300 K, some in PBEsol, crystals that were too anharmonic for this method or had imaginary modes came out at 0.3 to 4 times the measured value."}, "notes": ["The crystal is taken as perfectly ordered, and any mixing of its elements on one kind of site, as in a solid solution, would usually lower the conductivity, and greatly if their masses differ widely.", "Wavevectors q are in the reciprocal axes of the conventional cell.", "The remaining notes are on the crystal's structure and ground state.", "The gap of a halide in r²SCAN is typically 25 to 35% too narrow, by our tests."], "caution": "Some of these results are doubtful; see the notes after them.", "structure": {"cell": {"a": 5.06, "c": 10.293}, "sites": [["Li", "2c", "1/3", "2/3", 0.25], ["Sr", "2b", 0, 0, 0], ["Al", "2d", "2/3", "1/3", 0.25], ["F", "12i", 0.029, 0.3862, 0.6491]], "relaxed_in": "r²SCAN", "starting_structure": "a calculated one from the Materials Project"}, "values": {"conductivity_W_per_m_K": null}, "ground_state": {"method": "r²SCAN", "program": "dft", "energy_above_hull_meV_per_atom": 0, "magnetic_order": "none"}, "notes_on_the_results": {"notes": ["The conductivity isn't settled, since at 600 K the calculated widths of its phonons are on average 13.8% of their frequencies, and we trust this perturbation theory only up to 8%. The fitted force constants give no imaginary phonon.", "The solution itself came to 1.50 W/(m K), as a mean over directions. That and the figures below may be far off, and count as no values. In our tests, crystals that were too anharmonic mostly came out at 0.4 to 0.9 times their measured conductivities, but CuI at 4 times. The force constants were fitted to the forces in 78 randomly displaced supercells, with Born charges found by perturbation theory with r²SCAN.", "By direction, the solution came to 1.49 W/(m K) in the plane of a and b, and 1.52 along c.", "The heat capacity is 3.08 MJ/(m³ K). In displacements as large as classical thermal motion's, the cubic forces are 24% of the harmonic ones. The strongest bonds set that figure, which says little of a loosely held atom. Over all the modes, most of which carry little heat, the phonons' widths are on average 13.8% of their frequencies. Four-phonon collisions make 22% of the scattering of those that carry the heat.", "Half of the heat is carried by phonons below 49 cm⁻¹, and nine tenths below 168, in a spectrum that reaches 709 and whose widest gap runs from 495 to 558. Half is carried by free paths of over 6.7 nm, in modes that hold 0.45% of the heat capacity. Half is carried by phonons that are faster than 3.4 km/s, and half by those that live longer than 1.8 ps. These medians follow whichever modes still carry the heat, so more scattering can raise them.", "By frequency, in steps of 50 cm⁻¹ from zero, the shares of the heat are 50, 31, 7, 3, 1, 0, 1, 0, 1 and 1%, with 5% above 500. By branch, counted from the lowest at each wavevector, the first 6 carry 20, 29, 21, 4, 5 and 2%, and the other 48 together 20%.", "These are the 8 modes with the largest shares of the heat on this mesh of 405 wavevectors, each with its number of equivalent wavevectors, its frequency, speed and lifetime, and their joint share: branch 2 at q = (1/9, 0, 1/5), ×12, 32 cm⁻¹, 4.2 km/s, 5.3 ps, 9.7%; branch 1 at q = (1/9, 0, 1/5), ×12, 29 cm⁻¹, 3.5 km/s, 6.3 ps, 8.0%; branch 3 at q = (1/9, 0, 0), ×6, 46 cm⁻¹, 5.3 km/s, 4.2 ps, 7.4%; branch 2 at q = (1/9, 0, 0), ×6, 35 cm⁻¹, 4.0 km/s, 6.1 ps, 6.2%; branch 3 at q = (1/9, 0, 1/5), ×12, 61 cm⁻¹, 5.2 km/s, 1.8 ps, 4.9%; branch 3 at q = (0, 0, 1/5), ×2, 35 cm⁻¹, 5.3 km/s, 7.9 ps, 3.6%; branch 2 at q = (1/9, 1/9, 0), ×6, 44 cm⁻¹, 3.5 km/s, 3.3 ps, 1.8%; branch 2 at q = (1/9, 0, 2/5), ×12, 54 cm⁻¹, 3.2 km/s, 2.0 ps, 1.7%. The modes nearest Γ also stand for the longer waves that the mesh misses, so their shares, and those of the lowest frequencies, depend on the mesh. The four-phonon rates are sampled at random, so the lifetime and share of a mode that is scattered mostly that way can be far off.", "It would be 17% higher without four-phonon scattering, the same with one isotope of each element, and the same by relaxation times. Tunnelling between modes gives 45% of it, or 0.67 W/(m K), which is left out of the shares of the heat above. Our own correction for the longest sound waves, which phono3py's mesh samples poorly, gives 9% of the conductivity. In grains of 100 nm, whose walls scatter every phonon, it is 1.40 W/(m K), or 93% as much. That includes 0.67 W/(m K) of tunnelling, which was calculated again with the walls' scattering added to the modes' widths. Of the heat in those grains, tunnelling aside, half is carried below 55 cm⁻¹ and nine tenths below 185, and the lowest three branches carry 66%. Tunnelling isn't calculated again for the mean values without four-phonon scattering and with one isotope of each element, but is held at 0.67 W/(m K).", "By the fitted force constants, the lowest optical mode at Γ is 83 cm⁻¹, moving the atoms mostly perpendicular to c, with 83% of its kinetic energy on F and 14% on Al; and the lowest mode of the waves that double the cell, at M, is 24 cm⁻¹, moving the atoms mostly perpendicular to c, with 49% of its kinetic energy on F and 44% on Sr. Under 40 cm⁻¹ the fit can be off by tens of cm⁻¹, and can hide a weak instability. A mode can be low because its atoms are heavy, so these shares needn't show which atom is held most loosely.", "At 600 K its phonons are strongly damped. Heat then also shifts their frequencies, which is left out, and can change the value by a third or more.", "A separate calculation of its harmonic spectrum, by frozen waves, found no imaginary mode at its own wavevectors.", "The remaining notes are on the crystal's structure and ground state.", "The crystal's relaxation began in space group P2_1/c with 36 atoms in the primitive cell, and ended within 0.03 Å of the higher symmetry of space group P-31c."]}, "run_times": {"this_property": ["Drawing of randomly displaced supercells: 2 s on 4 vCPUs (AMD EPYC).", "r²SCAN single point, 76 runs: from 5 s (72 atoms, 6 k-points) to 18 s (90 atoms, 6 k-points) on 16 vCPUs, summing to 12 min.", "r²SCAN single point, 6 runs (54 atoms, 6 k-points): 23 to 34 s each on 4 vCPUs (Intel Xeon), summing to 3.0 min.", "r²SCAN DFPT permittivity and Born charges with their ground state (18 atoms, 48 k-points, further k-points of its own for the field's response): 11 s on 16 vCPUs (AMD EPYC).", "phono3py and FourPhonon, phonon Boltzmann transport with three-phonon scattering and randomly sampled four-phonon processes, after a fit of force constants to given forces (18 atoms, 405 three-phonon q-points): 4.0 min on 16 vCPUs (AMD EPYC).", "Together these used 4.6 vCPU-hours."]}}